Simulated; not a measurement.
{"formula": "YCuSe2", "space_group": "P2/m", "property": "self-trapping of a carrier as a small polaron", "of": {"carrier": "hole"}, "method": {"name": "r²SCAN supercell at one k-point, searched from several distortions in PBEsol, with the carrier's self-interaction avoided by taking its energy from an orbital of the distorted, neutral cell and its forces from a run with a twentieth of it", "program": "VASP 6.6.1, with our DFT code for the permittivities", "known_error": "In 34 cases in oxides and halides, of which only three were free holes, it agreed with measurement on whether a carrier traps itself."}, "notes": ["A starting distortion around a single atom was calculated for Se and Cu, and for no other element.", "Only a few of the crystal's bonds and sites were distorted, so a trap elsewhere isn't ruled out.", "The remaining notes are on the crystal's structure and ground state.", "r²SCAN puts Cu's and Ag's filled d levels too high, so such a compound's gap is typically 0.6 to 1.1 eV too narrow, and can close."], "caution": "Some of these results are doubtful; see the notes after them.", "structure": {"cell": {"a": 6.448, "b": 4.07, "c": 7.048, "beta": 91.22}, "sites": [["Y", "1a", 0, 0, 0], ["Y", "1f", 0, 0.5, 0.5], ["Cu", "2m", 0.3663, 0, 0.3397], ["Se", "2m", 0.2532, 0, 0.6718], ["Se", "2n", 0.2557, 0.5, 0.1711]], "relaxed_in": "r²SCAN", "starting_structure": "a calculated one from the Alexandria database"}, "values": {"trapping_energy_eV": 0.0}, "ground_state": {"method": "r²SCAN", "program": "our DFT code", "energy_above_hull_meV_per_atom": 7, "magnetic_order": "none"}, "notes_on_the_results": {"notes": ["The supercell has 48 atoms, and its images lie 9.5 Å apart. In that cell, at one mean-value k-point, away from Γ, VASP relaxed five starting distortions with PBEsol, in which none bound the hole, and then the likeliest of them with r²SCAN. In r²SCAN, at that k-point, the undistorted cell's highest filled orbital is 50% on Se, 44% on Cu and 5% on Y, counting only what lies within spheres about the atoms.", "No self-trapped hole was found. From the likeliest starting structure it spread too far to count as localised in both functionals, even when the forces that it exerts on the atoms were artificially increased. So the trapping energy is given as 0. A large polaron, wider than the cell, isn't ruled out.", "Another form of this crystal is 4 meV per atom lower, so this one may be unstable to a distortion that this supercell can't hold."]}, "run_times": {"this_property": ["Our DFT code, r²SCAN single point (8 atoms, 48 k-points): 9 s on 4 vCPUs (Intel Xeon).", "Our DFT code, r²SCAN DFPT Γ-point phonons, permittivity and Born charges with their ground state (8 atoms, 128 k-points, 432-point k-mesh for the density and further k-points of its own for the field's response): 4.1 min on 16 vCPUs (Intel Xeon)."]}}